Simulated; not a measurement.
{"formula": "AgPd(SO4)2", "space_group": "P-1", "property": "magnetic ground state among collinear orders", "method": {"name": "r²SCAN", "program": "dft", "known_error": "On insulators without a U in our tests, it told rightly whether a magnet has a net moment or is an antiferromagnet in 124 of 135, missed measured ordered moments by 0.4 μB on average, and gave an order to 9 of 22 that really have none. Its competing phases and elements may have used any of our builds. Put on one zero, their energies agreed within 0.13 meV per atom in nine of ten, but about one magnetic run in fifty ended in another state."}, "notes": ["The moments are spins alone, and a site's is that within a sphere whose radius is about 0.4 of its atom's shortest bond.", "A label such as O2 counts that element's sites, in the structure's order."], "caution": "Some of these results are doubtful; see the notes after them.", "values": {"magnetic_order": "antiferromagnetic", "kind_of_order_is_decided_in_this_method": true, "net_moment_μB_per_formula_unit": 0.0, "site_moments_μB": {"Pd": [0.61, -0.61], "O2": [0.07, -0.07]}, "list_of_orders_from_another_structure_or_filling": [{"order": "the ground state's order (spins opposed in all of the Pd–Pd pairs at 4.66 Å, all at 4.76 Å, none at 4.78 Å and none at 7.79 Å)", "energy_meV_per_magnetic_atom": -2.5}, {"order": "spins opposed in none of the Pd–Pd pairs at 4.66 Å, all at 4.76 Å, all at 4.78 Å and none at 7.79 Å", "energy_meV_per_magnetic_atom": -2.3}, {"order": "spins opposed in none of the Pd–Pd pairs at 4.66 Å, all at 4.76 Å, all at 4.78 Å and all at 7.79 Å", "energy_meV_per_magnetic_atom": -2.1}, {"order": "spins opposed in all of the Pd–Pd pairs at 4.66 Å, none at 4.76 Å, all at 4.78 Å and all at 7.79 Å", "energy_meV_per_magnetic_atom": -1.2}, {"order": "parallel spins", "energy_meV_per_magnetic_atom": 0}]}, "structure": {"cell": {"a": 4.663, "b": 4.756, "c": 7.794, "alpha": 75.55, "beta": 73, "gamma": 60.92}, "sites": [["Ag", "1a", 0, 0, 0], ["Pd", "1h", 0.5, 0.5, 0.5], ["S", "2i", 0.2344, 0.2517, 0.259], ["O", "2i", 0.0894, 0.4709, 0.6693], ["O", "2i", 0.2119, 0.9429, 0.318], ["O", "2i", 0.3078, 0.3185, 0.0626], ["O", "2i", 0.4873, 0.766, 0.671]], "relaxed_in": "r²SCAN", "starting_structure": "a calculated one from the Alexandria database"}, "ground_state": {"method": "r²SCAN", "program": "dft", "energy_above_hull_meV_per_atom": 18}, "notes_on_the_results": {"notes": ["By their coarse meshes of k-points, the list's energies can be several meV off.", "The runs in the list of orders had another structure, spin state or filling of the orbitals than the ground state, so their energies don't measure the coupling of its spins.", "The crystal's relaxation began in space group R-3 with 12 atoms in the primitive cell, and didn't keep that symmetry.", "Spins are opposed in all of the Pd–Pd pairs at 4.66 Å and in all at 4.76 Å. The spins form alternating (110) layers, 3.9 Å apart.", "This is the lowest state found from 21 collinear starts. The list's distances and energies, per Pd, are from rougher runs with fewer k-points, on one structure close to the final one. With the two compared states relaxed and with the full k-points, this state lies 2.6 meV per Pd below parallel spins. The list leaves out further states, from −1.2 up.", "The starting structure's symmetry leaves electrons in a partly filled degenerate level, so strains that split it were tried too, and led to this state.", "Parallel spins gain 190 meV per Pd on leaving the crystal's symmetry, under which the electrons share a degenerate level's orbitals equally. That comes from filling some of those orbitals rather than others, together with the distortion, and mostly from the filling if the atoms hardly move. The comparison of the orders allows for it.", "Without a U, the gap in r²SCAN of a compound with moments on an open d shell can be several times too narrow."]}}